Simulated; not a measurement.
{"formula": "Rb2SiF6", "space_group": "Fm-3m", "property": "infrared spectrum", "method": {"name": "r²SCAN, from the harmonic vibrations at Γ and the Born charges", "program": "dft", "known_error": "In our tests of r²SCAN on 200 measured infrared and Raman lines of 41 crystals, half of the frequencies were within 1.6% and nine in ten within 7%, soft ones worst, but no intensity was compared with a measurement."}, "notes": ["By symmetry, the optical modes are A1g + Eg + 2T2g, seen in Raman spectra alone; 3T1u, seen in infrared spectra alone; and T1g + T2u, seen in neither.", "Only a few kinds of bond are examined in naming a mode's motion, so it may also stretch others.", "The lines are at their harmonic, transverse frequencies. Stability away from Γ wasn't calculated. Intensities are areas, averaged over directions and for a mole of the formula as it's written. A relative one has the largest as 100, and is null where symmetry forbids the line. Only the main shares of the kinetic energy are given.", "The remaining notes are on the crystal's structure and ground state.", "The gap of a halide in r²SCAN is typically 25 to 35% too narrow, by our tests."], "structure": {"cell": {"a": 8.406}, "sites": [["Rb", "8c", 0.25, 0.25, 0.25], ["Si", "4a", 0, 0, 0], ["F", "24e", 0.202, 0, 0]], "relaxed_in": "r²SCAN", "starting_structure": "a calculated one from the Materials Project"}, "values": {"infrared_active_lines": 3, "strongest_line_cm-1": 726, "its_intensity_km_per_mol": 1542, "total_intensity_km_per_mol": 2022, "highest_polar_longitudinal_frequency_cm-1": 791, "lines": [{"frequency_cm-1": 83, "symmetry": "T1g", "relative_intensity": null, "raman_active": false, "kinetic_energy": "F 100%", "motion": "turns SiF₆ groups"}, {"frequency_cm-1": 85, "symmetry": "T2g", "relative_intensity": null, "raman_active": true, "kinetic_energy": "Rb 100%"}, {"frequency_cm-1": 107, "symmetry": "T1u", "relative_intensity": 16, "raman_active": false, "kinetic_energy": "Rb 45%, F 44%"}, {"frequency_cm-1": 265, "symmetry": "T2u", "relative_intensity": null, "raman_active": false, "kinetic_energy": "F 100%", "motion": "bends SiF₆ groups"}, {"frequency_cm-1": 398, "symmetry": "T2g", "relative_intensity": null, "raman_active": true, "kinetic_energy": "F 100%", "motion": "bends SiF₆ groups"}, {"frequency_cm-1": 470, "symmetry": "T1u", "relative_intensity": 16, "raman_active": false, "kinetic_energy": "F 82%, Si 18%", "motion": "bends SiF₆ groups"}, {"frequency_cm-1": 474, "symmetry": "Eg", "relative_intensity": null, "raman_active": true, "kinetic_energy": "F 100%", "motion": "stretches Si–F antisymmetrically"}, {"frequency_cm-1": 642, "symmetry": "A1g", "relative_intensity": null, "raman_active": true, "kinetic_energy": "F 100%", "motion": "stretches Si–F symmetrically"}, {"frequency_cm-1": 726, "symmetry": "T1u", "relative_intensity": 100, "raman_active": false, "kinetic_energy": "Si 63%, F 37%", "motion": "stretches Si–F antisymmetrically"}]}, "measured": ["The measured highest infrared-active phonon that isn't an LO mode is 732 cm⁻¹, by infrared absorption, on a powder (Butucelba, thesis, 1971).", "A measured frequency includes anharmonicity, which a harmonic one leaves out, and a mode that the measurement doesn't see can lie higher."], "ground_state": {"method": "r²SCAN", "program": "dft", "energy_above_hull_meV_per_atom": 0, "magnetic_order": "none"}, "notes_on_the_results": {"notes": ["The Born charges, as means over directions and each element's atoms, are 1.22 for Rb, 3.21 for Si and −0.94 for F. A flat surface's strongest phonon polariton, at which the permittivity is −1, lies at 768 cm⁻¹."]}, "run_times": {"this_property": ["r²SCAN DFPT Γ-point phonons, permittivity and Born charges with their ground state (9 atoms, 4×4×4 k-mesh, further k-points of its own for the field's response): 31 s on 4 vCPUs (AMD EPYC)."]}}